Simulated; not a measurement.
{"material": "amorphous SiO₂/largely crystalline HfO₂ with an oxide layer of 75% Ga and 25% Sn", "family": "dipole layers between amorphous silica and largely crystalline hafnia", "design": {"dopant": "Ga", "codopant": "Sn", "share": 25}, "added_cations_1e14_per_cm2": {"Ga": 5.44, "Sn": 1.81}, "method": "Learned potentials made this structure. NEP89 quenched the two films, and PET-MAD relaxed them, and then, with every mass set to 25 u, melted the middle of the stack at 5000 K, held it at 3200 K for 4.5 ps, cooled it to 1400 K in 9 ps and then to 100 K, and relaxed it. r²SCAN at 500 eV (PAW, Γ point, dipole correction) then relaxed it for up to 12 steps, towards 0.12 eV/Å. Atoms tagged 0 stayed where the potentials put them, and those tagged 2 moved as one body. The undoped stacks' and crystalline oxides' values were calculated beforehand in the DFT code, with the same PAW files. A threshold shift is the vacuum step of a blank, which is the same stack with a layer of HfO₂, less this stack's.", "check_against_measurements": "This method missed its check: for six elements, differences between mean shifts were 0.32 V off, where 0.25 was allowed and predicting no change gives 0.44. That supports a large change's direction, and not its size. The other quantities are unchecked. No measured shift was compared for Ga. No measured shift was compared for Sn.", "limits": "There is no silicon channel, gate metal or fixed charge, and the layer was put at the interface by hand. The potentials have no explicit long-range electrostatics. PET-MAD's energies favour large dipoles more than r²SCAN's do, so it probably exaggerates differences between layers. The slab's free faces can set its gap. The melt's height is fixed by an assumed volume for each oxide, which the added thickness mostly repeats.", "note": "This is one small glass. Its step scatters from glass to glass by 0.6 to 1.2 V, depending on the layer, so only the mean of many is a prediction. A state's shares are as the DFT code divides it among the atoms, and another division would give other shares.", "zero_of_the_shifts": "The blank only adds HfO₂ to HfO₂, which should shift nothing, yet its vacuum step lies 0.26 ± 0.05 V from that of the stack with no layer, for an unknown cause. So the zero of these shifts is unsure by about that much, and those from the blank were mostly more negative than the measured ones.", "threshold_shift_of_all_cells_V": {"mean": 0.078, "standard_error": 0.067, "cells": 119, "mean_from_the_stack_with_no_layer": 0.344}, "r2SCAN": {"vacuum_step_hafnia_less_silica_eV": -2.448, "slab_gap_eV": 1.376, "highest_filled_state_shares": {"O": 0.93, "Si": 0.07, "Hf": 0.0, "Ga": 0.0, "Sn": 0.0}, "lowest_empty_state_shares": {"O": 0.54, "Si": 0.08, "Hf": 0.01, "Ga": 0.01, "Sn": 0.36}, "threshold_shift_V": 1.901, "largest_force_left_eV_per_angstrom": 0.183, "dopants": {"Ga": {"effective_coordination_number": 4.45, "oxygen_bond_angstrom": 1.906, "share_of_its_oxygens_on_Si": 0.28, "share_of_its_oxygens_on_Hf": 0.84}, "Sn": {"effective_coordination_number": 3.8, "oxygen_bond_angstrom": 1.962, "share_of_its_oxygens_on_Si": 0.88, "share_of_its_oxygens_on_Hf": 0.12}}, "Si_O_Si_bridges": 37, "oxygens_on_one_Si": 22, "O_O_bonds": 0}, "structure_from_the_learned_potentials": {"cell_angstrom": [10.5, 10.5, 29.0], "elements": "O O Si Si O O O O O Si O O O Si Si Si O O Si O Si O O Si O Si O Si O O O O O O O Si Si O Si O Si Si Si O O O Si Si O Si O O O O Si O O Si O O O O O O Si O O O O O Si O Hf O O O O Hf Hf Hf O O O O O Hf O Hf O Hf O O O O Hf Hf O O Hf O O O Hf Hf Hf O O O O Hf O O Hf O O Hf Hf O O O O O O O O Hf O Hf O O O O Hf O O O Hf Hf O Hf O O Hf O O O O Ga Ga Ga O O Ga Sn O O O O O Sn Ga O O Ga O", "tags": "010111000101001111101011001110110110000000100001010000011011101101010011221212221111212121112222121211121222112221121122122111121112122122211212111111111111111111111", "positions_angstrom": [[4.548, 9.423, 6.386], [9.411, 3.56, 9.666], [1.286, 8.733, 8.995], [1.517, 0.993, 9.99], [3.696, 3.888, 16.631], [3.079, 1.272, 10.522], [8.358, 1.677, 8.556], [8.595, 7.397, 7.849], [8.01, 4.345, 7.661], [4.942, 6.989, 10.23], [7.079, 8.586, 5.896], [0.535, 1.437, 11.182], [4.397, 6.359, 8.772], [4.321, 5.8, 7.276], [6.391, 8.594, 15.235], [5.053, 2.083, 13.56], [8.982, 6.049, 9.918], [3.392, 1.232, 17.034], [1.822, 6.692, 15.021], [0.946, 1.65, 8.538], [9.807, 6.389, 8.512], [2.76, 8.645, 8.307], [5.845, 1.186, 9.781], [3.116, 2.465, 16.0], [8.089, 6.135, 5.67], [7.242, 4.876, 6.316], [7.205, 4.325, 11.189], [4.396, 1.96, 9.824], [0.051, 9.517, 13.162], [6.336, 0.711, 5.414], [5.029, 5.772, 11.317], [6.405, 7.671, 10.106], [6.229, 2.314, 7.453], [7.96, 8.105, 15.142], [1.534, 2.975, 16.114], [0.662, 1.818, 6.927], [0.393, 9.435, 6.32], [3.767, 2.085, 8.388], [6.037, 2.273, 5.856], [2.039, 2.406, 6.351], [8.977, 3.139, 8.125], [6.831, 1.205, 8.454], [1.351, 9.686, 14.175], [0.237, 0.528, 6.021], [6.647, 10.227, 7.833], [4.456, 2.57, 5.715], [3.451, 2.866, 6.97], [8.754, 3.72, 11.133], [1.895, 8.942, 5.878], [9.658, 5.69, 13.32], [9.952, 2.892, 6.842], [6.951, 3.549, 5.344], [3.434, 4.455, 7.252], [9.718, 8.455, 5.727], [8.378, 7.651, 6.262], [5.176, 3.486, 12.752], [9.743, 4.628, 12.1], [3.227, 8.516, 6.733], [3.278, 6.221, 14.474], [4.066, 8.191, 11.006], [2.671, 9.909, 13.302], [3.613, 6.975, 6.406], [6.454, 2.099, 14.421], [4.76, 3.459, 10.268], [6.135, 9.835, 6.335], [10.431, 5.289, 7.627], [0.512, 7.299, 9.171], [2.088, 6.381, 16.635], [0.296, 9.447, 7.933], [5.799, 5.492, 6.71], [5.592, 4.258, 11.385], [1.408, 9.839, 10.154], [1.338, 0.121, 22.126], [5.172, 8.875, 21.647], [9.06, 0.048, 19.284], [10.469, 0.125, 23.599], [6.027, 6.977, 19.921], [9.174, 1.871, 23.227], [1.337, 7.121, 22.125], [9.174, 8.869, 23.229], [5.453, 5.569, 17.832], [3.778, 3.376, 19.285], [0.885, 7.121, 19.934], [9.096, 2.368, 17.857], [5.218, 7.124, 23.605], [9.431, 0.505, 11.847], [8.029, 0.121, 23.655], [4.747, 5.176, 19.623], [2.449, 1.871, 21.843], [9.741, 5.536, 19.529], [3.755, 2.18, 14.542], [8.039, 5.237, 18.252], [10.47, 7.124, 23.6], [8.029, 3.622, 23.654], [3.922, 8.87, 23.23], [6.586, 7.121, 22.131], [8.838, 0.186, 16.42], [10.422, 5.377, 21.642], [2.394, 10.468, 18.34], [7.697, 1.871, 21.843], [3.532, 8.579, 18.636], [0.929, 1.41, 17.982], [10.329, 1.691, 16.24], [1.337, 3.621, 22.126], [6.934, 6.979, 18.11], [8.029, 7.12, 23.656], [5.218, 0.123, 23.604], [7.698, 5.372, 21.842], [8.598, 5.164, 14.379], [5.109, 1.892, 19.554], [7.7, 8.87, 21.843], [5.218, 3.623, 23.605], [3.921, 5.37, 23.231], [0.326, 5.043, 18.044], [1.201, 3.395, 19.912], [3.922, 1.87, 23.232], [7.516, 0.194, 17.978], [2.935, 5.733, 18.965], [10.423, 8.875, 21.643], [5.171, 5.376, 21.648], [3.871, 0.322, 19.636], [10.469, 3.622, 23.598], [2.777, 3.622, 23.654], [1.506, 8.293, 14.99], [6.518, 1.984, 18.045], [10.249, 1.931, 19.557], [6.271, 3.685, 19.992], [6.587, 0.12, 22.132], [6.369, 0.214, 20.025], [9.045, 3.616, 20.023], [8.723, 9.533, 10.764], [2.777, 0.121, 23.654], [4.635, 5.606, 15.875], [10.422, 1.876, 21.641], [2.451, 8.871, 21.839], [1.104, 0.069, 20.044], [9.174, 5.371, 23.228], [6.586, 3.622, 22.131], [5.171, 1.876, 21.647], [2.036, 4.089, 18.14], [8.85, 7.455, 19.091], [2.776, 7.121, 23.653], [10.253, 8.892, 19.546], [2.449, 5.371, 21.841], [5.614, 8.54, 13.799], [1.041, 8.9, 17.984], [5.042, 0.767, 12.611], [5.064, 9.176, 19.646], [7.676, 0.766, 14.951], [7.726, 3.45, 18.656], [5.776, 7.429, 16.23], [8.524, 2.244, 11.812], [2.137, 7.322, 18.311], [8.263, 7.66, 10.645], [0.559, 6.061, 14.121], [9.032, 7.162, 12.631], [0.96, 0.395, 15.173], [8.198, 10.364, 13.435], [6.4, 10.125, 15.852], [4.37, 9.403, 12.537], [8.973, 8.682, 13.776], [6.08, 4.643, 15.181], [8.835, 2.412, 15.044], [7.555, 3.723, 14.675], [6.509, 8.981, 18.294]]}, "structure_after_r2SCAN": {"cell_angstrom": [10.5, 10.5, 29.0], "elements": "O O Si Si O O O O O Si O O O Si Si Si O O Si O Si O O Si O Si O Si O O O O O O O Si Si O Si O Si Si Si O O O Si Si O Si O O O O Si O O Si O O O O O O Si O O O O O Si O Hf O O O O Hf Hf Hf O O O O O Hf O Hf O Hf O O O O Hf Hf O O Hf O O O Hf Hf Hf O O O O Hf O O Hf O O Hf Hf O O O O O O O O Hf O Hf O O O O Hf O O O Hf Hf O Hf O O Hf O O O O Ga Ga Ga O O Ga Sn O O O O O Sn Ga O O Ga O", "tags": "010111000101001111101011001110110110000000100001010000011011101101010011221212221111212121112222121211121222112221121122122111121112122122211212111111111111111111111", "positions_angstrom": [[4.548, 9.423, 6.386], [9.428, 3.578, 9.626], [1.286, 8.733, 8.995], [1.477, 0.974, 9.974], [3.204, 3.983, 16.402], [3.065, 1.158, 10.485], [8.358, 1.677, 8.556], [8.595, 7.397, 7.849], [8.01, 4.345, 7.661], [4.843, 7.061, 10.196], [7.079, 8.586, 5.896], [0.486, 1.454, 11.142], [4.397, 6.359, 8.772], [4.321, 5.8, 7.276], [6.035, 8.548, 14.851], [4.819, 2.173, 13.459], [8.964, 6.025, 9.819], [2.98, 1.406, 16.975], [1.4, 6.63, 14.803], [0.946, 1.65, 8.538], [9.895, 6.318, 8.465], [2.76, 8.645, 8.307], [5.842, 1.213, 9.778], [2.719, 2.54, 15.793], [8.089, 6.135, 5.67], [7.242, 4.876, 6.316], [7.068, 4.312, 11.025], [4.369, 1.938, 9.829], [-0.233, 9.69, 13.146], [6.336, 0.711, 5.414], [4.965, 5.851, 11.289], [6.269, 7.815, 10.053], [6.229, 2.314, 7.453], [7.616, 8.161, 14.787], [1.124, 2.97, 15.723], [0.662, 1.818, 6.927], [0.393, 9.435, 6.32], [3.767, 2.085, 8.388], [6.037, 2.273, 5.856], [2.039, 2.406, 6.351], [8.977, 3.139, 8.125], [6.831, 1.205, 8.454], [1.091, 9.714, 14.144], [0.237, 0.528, 6.021], [6.647, 10.227, 7.833], [4.456, 2.57, 5.715], [3.451, 2.866, 6.97], [8.616, 3.71, 11.017], [1.895, 8.942, 5.878], [9.283, 5.762, 13.067], [9.952, 2.892, 6.842], [6.951, 3.549, 5.344], [3.434, 4.455, 7.252], [9.718, 8.455, 5.727], [8.378, 7.651, 6.262], [5.068, 3.638, 12.768], [9.565, 4.591, 12.002], [3.227, 8.516, 6.733], [2.844, 6.108, 14.287], [3.857, 8.23, 10.859], [2.399, 10.048, 13.266], [3.613, 6.975, 6.406], [6.212, 2.092, 14.315], [4.601, 3.444, 10.324], [6.135, 9.835, 6.335], [10.503, 5.342, 7.471], [0.512, 7.299, 9.171], [1.4, 6.274, 16.401], [0.296, 9.447, 7.933], [5.799, 5.492, 6.71], [5.478, 4.324, 11.336], [1.363, 9.821, 10.175], [0.428, 0.158, 21.721], [4.263, 8.912, 21.242], [8.282, 0.081, 18.824], [9.56, 0.162, 23.194], [5.203, 7.087, 19.59], [8.265, 1.907, 22.822], [0.427, 7.158, 21.72], [8.265, 8.906, 22.824], [4.653, 5.781, 17.524], [2.876, 3.418, 19.002], [0.092, 7.142, 19.542], [8.415, 2.415, 17.393], [4.308, 7.161, 23.2], [9.308, 0.515, 11.613], [7.12, 0.157, 23.25], [3.929, 5.186, 19.251], [1.54, 1.908, 21.438], [9.014, 5.433, 19.109], [3.503, 2.227, 14.413], [7.25, 5.245, 17.93], [9.56, 7.16, 23.195], [7.12, 3.658, 23.248], [3.012, 8.906, 22.825], [5.676, 7.158, 21.726], [8.363, 0.243, 16.035], [9.512, 5.414, 21.237], [1.608, 10.517, 17.97], [6.788, 1.908, 21.438], [2.793, 8.641, 18.202], [0.395, 1.755, 17.747], [9.845, 1.739, 15.93], [0.427, 3.658, 21.721], [6.243, 7.049, 17.828], [7.119, 7.157, 23.251], [4.308, 0.16, 23.199], [6.789, 5.409, 21.437], [8.052, 5.305, 13.977], [4.192, 1.888, 19.014], [6.79, 8.907, 21.438], [4.308, 3.66, 23.2], [3.012, 5.407, 22.826], [-0.502, 4.967, 17.531], [0.22, 3.655, 19.568], [3.013, 1.906, 22.827], [6.778, 0.223, 17.489], [2.121, 5.769, 18.703], [9.513, 8.912, 21.238], [4.262, 5.412, 21.243], [2.972, 0.321, 19.354], [9.56, 3.659, 23.193], [1.867, 3.659, 23.248], [1.267, 8.25, 14.778], [5.787, 1.989, 17.629], [9.438, 1.997, 19.16], [5.387, 3.668, 19.545], [5.677, 0.157, 21.727], [5.483, 0.243, 19.582], [8.145, 3.569, 19.616], [8.736, 9.57, 10.426], [1.868, 0.157, 23.249], [4.32, 5.52, 15.56], [9.512, 1.913, 21.236], [1.541, 8.908, 21.434], [0.251, 0.109, 19.613], [8.264, 5.408, 22.823], [5.676, 3.658, 21.726], [4.261, 1.913, 21.242], [1.275, 4.149, 17.728], [8.104, 7.438, 18.737], [1.867, 7.158, 23.248], [9.454, 8.904, 19.139], [1.54, 5.408, 21.436], [5.24, 8.555, 13.443], [0.291, 8.918, 17.622], [4.801, 0.901, 12.463], [4.291, 9.186, 19.249], [7.333, 0.669, 14.527], [6.898, 3.45, 18.197], [5.43, 7.362, 15.81], [8.357, 2.213, 11.608], [1.413, 7.355, 17.973], [8.184, 7.742, 10.157], [0.125, 6.083, 13.94], [8.831, 7.226, 12.31], [0.757, 0.275, 15.343], [7.847, 10.328, 13.002], [5.98, 10.08, 15.481], [4.016, 9.577, 12.291], [8.663, 8.691, 13.438], [5.87, 4.466, 15.332], [8.682, 2.513, 14.561], [7.307, 3.761, 14.495], [5.793, 9.028, 17.885]]}, "run_times": ["melt and quench of 2 cells with the learned potential PET-MAD, 64 runs (165 atoms): 4,170 to 7,216 s each on 4 vCPUs (AMD EPYC).", "r²SCAN relaxation, 128 runs (165 atoms): 129 to 1,462 s each on 16 vCPUs (AMD EPYC, Intel Xeon).", "HSE06 single point, 4 runs (165 atoms): 573 to 1,313 s each on 16 vCPUs (AMD EPYC, Intel Xeon)."]}